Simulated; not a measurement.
{"formula": "ZrO2", "space_group": "P2_1/c", "property": "lattice thermal conductivity", "of": {"temperature_K": 600}, "method": {"name": "the phonons' Boltzmann equation with three-phonon, four-phonon and isotope scattering, and wave-like tunnelling between branches, on forces from r²SCAN", "program": "The DFT code, phono3py 4.13 and FourPhonon 1.3, with our own scripts for the force constants", "known_error": "In our test of r²SCAN near 300 K on 44 crystals that are bonded in three dimensions, it lay typically 13% above single crystals' measured values and 50% above polycrystals', and one in ten was off by a factor of 2."}, "notes": ["The conductivity is a mean over directions, for the perfect lattice as it is at 0 K, whether or not that survives to this temperature.", "The force constants were fitted to the forces in 118 randomly displaced supercells, with Born charges found by perturbation theory with r²SCAN.", "The strongest bonds set the cubic forces' share, which says little of a loosely held atom.", "The carriers' medians are weighted by the heat that each mode carries, and that of the free path needn't be the product of the other two. These medians follow whichever modes still carry the heat, so more scattering can raise them.", "Branches are counted from the lowest at each wavevector.", "The phonons' mesh has 729 wavevectors, and a listed mode's share of the heat is that of all its equivalent wavevectors together. The modes nearest Γ also stand for the longer waves that the mesh misses, so their shares, and those of the lowest frequencies, depend on the mesh.", "Tunnelling between branches is in the conductivity, and is left out of the shares of the heat and of the medians.", "An element's sites are numbered in the order in which the structure lists them.", "Wavevectors q are in the reciprocal axes of the conventional cell.", "The remaining notes are on the crystal's structure and ground state.", "The gap in r²SCAN is typically 20 to 30% too narrow, by our tests."], "caution": "The crystal's structure or ground state is in some doubt; see the notes after the results.", "values": {"conductivity_W_per_m_K": 5.2, "conductivity_by_axis_W_per_m_K": {"a": 4.9, "b": 6.0, "c": 4.6}, "principal_conductivities_W_per_m_K": [4.4, 5.3, 6.0], "isotopically_pure_conductivity_W_per_m_K": 5.2, "conductivity_in_100_nm_grains_W_per_m_K": 4.5, "conductivity_by_axis_within_one_100_nm_grain_W_per_m_K": {"a": 4.2, "b": 5.1, "c": 4.0}, "frequency_below_which_heat_is_carried_in_100_nm_grains_cm-1": {"50%": 118, "90%": 400}, "percent_of_heat_by_the_lowest_three_branches_in_100_nm_grains": 59, "lattice_thermal_diffusivity_mm2_per_s": 1.6, "isochoric_heat_capacity_MJ_per_m3_K": 3.24, "heat_carriers": {"median_free_path_nm": 9.5, "median_speed_km_per_s": 3.6, "median_lifetime_ps": 2.6, "percent_of_heat_capacity_that_carries_half_the_heat": 2.0}, "frequency_below_which_heat_is_carried_cm-1": {"50%": 104, "90%": 369}, "percent_of_heat_by_frequency_cm-1": {"0 to 50": 17, "50 to 100": 31, "100 to 150": 20, "150 to 200": 9, "200 to 250": 6, "250 to 300": 4, "300 to 350": 2, "350 to 400": 3, "400 to 450": 2, "450 to 500": 2, "over 500": 5}, "percent_of_heat_by_branch": {"1": 24, "2": 27, "3": 13, "4": 5, "5": 2, "6": 2, "7 to 36": 27}, "modes_that_carry_the_most_heat": [{"branch": 3, "at": "q = (0, 1/9, 0)", "equivalent_wavevectors": 2, "frequency_cm-1": 58, "speed_km_per_s": 8.0, "lifetime_ps": 8.2, "percent_of_heat": 1.7}, {"branch": 2, "at": "q = (0, 0, 1/9)", "equivalent_wavevectors": 2, "frequency_cm-1": 27, "speed_km_per_s": 4.2, "lifetime_ps": 30, "percent_of_heat": 1.7}, {"branch": 1, "at": "q = (1/9, 1/9, 0)", "equivalent_wavevectors": 4, "frequency_cm-1": 35, "speed_km_per_s": 4.0, "lifetime_ps": 15, "percent_of_heat": 1.4}, {"branch": 3, "at": "q = (1/9, 1/9, 0)", "equivalent_wavevectors": 4, "frequency_cm-1": 83, "speed_km_per_s": 7.8, "lifetime_ps": 3.9, "percent_of_heat": 1.4}, {"branch": 3, "at": "q = (1/9, 0, 0)", "equivalent_wavevectors": 2, "frequency_cm-1": 56, "speed_km_per_s": 7.4, "lifetime_ps": 7.2, "percent_of_heat": 1.3}, {"branch": 2, "at": "q = (0, 1/9, 1/9)", "equivalent_wavevectors": 4, "frequency_cm-1": 43, "speed_km_per_s": 4.5, "lifetime_ps": 12, "percent_of_heat": 1.3}, {"branch": 2, "at": "q = (0, 1/9, 0)", "equivalent_wavevectors": 2, "frequency_cm-1": 33, "speed_km_per_s": 4.7, "lifetime_ps": 18, "percent_of_heat": 1.3}, {"branch": 2, "at": "q = (1/9, 1/9, 0)", "equivalent_wavevectors": 4, "frequency_cm-1": 43, "speed_km_per_s": 4.2, "lifetime_ps": 12, "percent_of_heat": 1.2}], "heat_capacity_weighted_anharmonic_linewidth_percent_of_frequency": 3.6, "cubic_forces_at_classical_thermal_displacements_percent_of_harmonic": 17, "four_phonon_percent_of_heat_carrying_phonons_scattering": 8, "tunnelling_percent_of_conductivity": 14}, "structure": {"cell": {"a": 5.154, "b": 5.226, "c": 5.331, "beta": 99.41}, "sites": [["Zr", "4e", 0.2239, 0.0421, 0.2903], ["O", "4e", 0.0503, 0.7573, 0.0222], ["O", "4e", 0.4311, 0.1671, 0.6554]], "relaxed_in": "r²SCAN", "starting_structure": "a calculated one from the Open Quantum Materials Database"}, "ground_state": {"method": "r²SCAN", "program": "dft", "energy_above_hull_meV_per_atom": 0, "magnetic_order": "none"}, "notes_on_the_results": {"notes": ["The direction of the lowest principal value lies 31° from c.", "The conductivity would be 8% higher without four-phonon scattering, and unchanged in the relaxation-time approximation.", "Our own correction for the longest sound waves, which phono3py's mesh samples poorly, gives 8% of the conductivity.", "The grains' walls are taken to scatter every phonon. The conductivity in grains includes 0.74 W/(m K) of tunnelling, which was calculated again with the walls' scattering added to the modes' widths. The values by axis within one grain include tunnelling.", "Tunnelling isn't calculated again for the mean values without four-phonon scattering and with one isotope of each element, but is held at 0.74 W/(m K).", "By the fitted force constants, the lowest optical mode at Γ is 99 cm⁻¹, with 96% of its kinetic energy on O (93% on O2); and the lowest mode of the waves that double the cell, at q = (1/2, 0, 0), is 102 cm⁻¹, moving the atoms mostly along c, with 78% of its kinetic energy on Zr and 22% on O (20% on O1). A mode can be low because its atoms are heavy, so these shares needn't show which atom is held most loosely.", "A separate calculation of its harmonic spectrum, by frozen waves, found no imaginary mode at its own wavevectors.", "The remaining notes are on the crystal's structure and ground state.", "The crystal's relaxation moved far from the starting structure."]}, "run_times": {"this_property": ["Drawing of randomly displaced supercells: 1 s on 4 vCPUs (AMD EPYC).", "r²SCAN single point, 30 runs: from 8 s (60 atoms, 2×2×2 k-mesh) to 17 s (60 atoms, 9 k-points) on 16 vCPUs (AMD EPYC), summing to 5.5 min.", "r²SCAN single point, 92 runs: from 10 s (48 atoms, 4 k-points) to 34 s (60 atoms, 6 k-points) on 4 vCPUs, summing to 29 min.", "r²SCAN DFPT permittivity and Born charges with their ground state (12 atoms, 72 k-points, further k-points of its own for the field's response): 11 s on 16 vCPUs (AMD EPYC).", "phono3py and FourPhonon, phonon Boltzmann transport with three-phonon scattering and randomly sampled four-phonon processes, after a fit of force constants to given forces (12 atoms, 729 three-phonon q-points): 6.0 min on 16 vCPUs (Intel Xeon).", "Together these used 5.1 vCPU-hours."]}}